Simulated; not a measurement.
{"formula": "Sr5Sb2OS", "space_group": "P4/mmm", "property": "refractive index and optical absorption", "method": {"name": "r²SCAN+rVV10 by independent particles, moved to HSE06's gap, without excitons, local fields, phonons or spin–orbit coupling", "program": "dft", "known_error": "In our tests on 54 crystals with direct gaps over 1.2 eV, it missed the refractive index measured below the gap by 3% on average, while Abbe numbers were about a quarter too high, and absorption near the edge was often only half the measured."}, "notes": ["If p, d or f levels of Sb form a band edge, spin–orbit coupling mixes them, which can shrink the spread between polarisations.", "The onsets share the error of HSE06's gap. In our tests on 150 semiconductors to which it gave 1 to 4 eV, HSE06 missed the measured gap by 0.3 eV on average, and was up to about 1 eV too narrow in ionic ones.", "The remaining notes are on the crystal's structure and ground state.", "The gap in r²SCAN+rVV10 is typically 20 to 30% too narrow, by our tests.", "With spin–orbit coupling a gap in r²SCAN+rVV10 is usually too narrow, so it needn't be nearer the real one than the gap without."], "caution": "Some of these results are doubtful; see the notes after them.", "values": {"refractive_index_at_long_wavelengths": 2.54, "electronic_permittivity": 6.47, "refractive_index_at_589_nm": 2.92, "refractive_index_at_589_nm_by_polarisation": {"across c": 2.91, "along c": 2.94}, "birefringence_at_long_wavelengths": 0.023, "birefringence_at_589_nm": 0.025, "abbe_number": null, "onset_of_direct_absorption_at_1_per_μm_eV": 1.63, "onset_above_band_gap_eV": 0.03, "onset_of_direct_absorption_at_10_per_μm_eV": 2.48, "direct_absorption_at_589_nm_per_μm": 4.1, "efficiency_of_an_ideal_solar_cell_0.5_μm_thick_by_direct_absorption_percent": 28.7}, "structure": {"cell": {"a": 4.852, "c": 11.596}, "sites": [["Sr", "1a", 0, 0, 0], ["Sr", "2e", 0, 0.5, 0.5], ["Sr", "2h", 0.5, 0.5, 0.2475], ["Sb", "2g", 0, 0, 0.2911], ["O", "1d", 0.5, 0.5, 0.5], ["S", "1c", 0.5, 0.5, 0]], "relaxed_in": "r²SCAN+rVV10", "starting_structure": "a calculated one from the Alexandria database"}, "ground_state": {"method": "r²SCAN+rVV10", "program": "dft", "energy_above_hull_meV_per_atom": 70, "magnetic_order": "none"}, "notes_on_the_results": {"notes": ["Every transition is moved up by 0.30 eV, which makes the least direct gap 1.59 eV, as in HSE06. That is also its band gap.", "The transition across r²SCAN+rVV10's least direct gap, at Γ, is allowed: its Kane energy 2|p|²/m is 3.10 eV, as a mean over polarisations (4.7 across c and 0.00 along c). That is summed over the 2 transitions within about 0.03 eV of the lowest.", "Some polarisation reaches 1 per μm at 1.61 eV, and at 2.26 eV all of them do, a spread of 0.65 eV. By axis, it is first reached at 1.61 eV across c and 2.26 eV along c.", "Up to 9 eV, the mean ε₂, smoothed by 0.1 eV, has peaks of 7.6 at 3.5 eV and 9.7 at 4.8 eV.", "Light of 589 nm lies above the direct gap, so the index there is the real part of a complex one, which we haven't tested and which can change fast with the wavelength. The mean index rises by 0.2178 from 656 to 486 nm, for an Abbe number of 8.8, which doesn't count, since the crystal absorbs at or near those wavelengths.", "Sunlight (AM1.5G) offers 25.7 mA/cm² above the band gap of 1.59 eV, of which a film 500 nm thick on a mirror, with no reflection at its front, absorbs 24.1. With only the radiative loss of a perfect absorber with that gap, a film's efficiency would be 28.7%.", "Spin–orbit coupling, which is left out, narrows the least direct gap by 0.20 eV, and may move the onsets by as much. The absorption at 589 nm could then be much stronger."]}, "run_times": {"this_property": ["HSE06 single point (9 atoms, 64 k-points): 14 s on 16 vCPUs (AMD EPYC).", "r²SCAN+rVV10 single point with independent-particle optics, 2 runs (9 atoms, 64 k-points): 18 s (1 k-point for the optics, 40 empty bands) and 2.4 min (74 empty bands, k·p interpolation between the k-points) on 4 vCPUs (AMD EPYC).", "Together these used 15 vCPU-minutes."]}}